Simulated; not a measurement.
{"formula": "HfNbMo", "space_group": "I4mm", "property": "electric field gradients and quadrupole couplings", "method": {"name": "r²SCAN", "program": "dft", "known_error": "In our tests on 74 crystals, 83 quadrupole couplings of various elements lay typically 10% from the measured ones, and within 25% four times in five, though small ones can be far off."}, "notes": ["The gradients are for atoms at rest. Vzz is the tensor's principal value of largest size. A coupling is the size of eQVzz/h, for the isotope's tabulated quadrupole moment Q (Stone, IAEA, INDC(NDS)-0833, 2021).", "Spin–orbit coupling is left out, which can move the gradients at and beside Hf. In our tests it moved some heavy elements' by next to nothing, and Bi's in Bi₂Se₃ by over half."], "caution": "Some of these results are doubtful; see the notes after them.", "values": {"sites": {"Hf": {"Vzz_1e21_V_per_m2": -8.92, "asymmetry": 0.0, "isotope": "177Hf", "quadrupole_coupling_size_MHz": 727, "highest_NQR_line_MHz": 156}, "Nb": {"Vzz_1e21_V_per_m2": 3.38, "asymmetry": 0.0, "Vzz_axis": "along c", "isotope": "93Nb", "quadrupole_coupling_size_MHz": 26.1, "highest_NQR_line_MHz": 4.35}, "Mo": {"Vzz_1e21_V_per_m2": 2.85, "asymmetry": 0.0, "isotope": "95Mo", "quadrupole_coupling_size_MHz": 1.52, "highest_NQR_line_MHz": 0.455}}}, "structure": {"cell": {"a": 3.29, "c": 10.165}, "sites": [["Hf", "2a", 0, 0, 0], ["Nb", "2a", 0, 0, 0.3088], ["Mo", "2a", 0, 0, 0.67]], "relaxed_in": "r²SCAN", "starting_structure": "a calculated one from the Alexandria database"}, "ground_state": {"method": "r²SCAN", "program": "dft", "energy_above_hull_meV_per_atom": 47, "magnetic_order": "none"}, "notes_on_the_results": {"notes": ["By Löwdin's projections, Nb's d orbitals hold 4.35 electrons, and dxy + dx²−y² − (dxz + dyz)/2 − dz² is +0.01, with z along the axis of Vzz. These counts move charge from anions to cations, so they compare only between sites with like neighbours, and to about 0.03 electron. A positive imbalance makes Vzz more positive, but uneven p orbitals, which aren't counted, often outweigh it.", "At Hf and Mo, a coarser mesh of k-points may change the gradient by up to a quarter, or by 0.04 × 10²¹ V/m² where it is small.", "The remaining notes are on the crystal's structure and ground state.", "Another structure of this formula, one from Alexandria in space group Imma, lies 43 meV per atom below the crystal."]}, "run_times": {"this_property": ["r²SCAN single point with electric field gradients (3 atoms, 18,432 k-points): 30 s on 16 vCPUs (Intel Xeon).", "r²SCAN single point with electric field gradients (3 atoms, 7,776 k-points): 77 s on 4 vCPUs (Intel Xeon).", "r²SCAN single point (3 atoms, 4,000 k-points): 56 s on 4 vCPUs (Intel Xeon).", "Together these used 17 vCPU-minutes."]}}